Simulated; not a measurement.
{"material": "amorphous Nb₅₈Zr₁₈Te₂₄ oxide", "family": "optical oxide films and glasses", "design": {"base": "Nb", "second": "Te", "second_percent": 24, "third": "Zr", "third_percent": 18, "fourth": null, "fourth_percent": 0}, "nominal_atomic_percent": {"Nb": 17.63, "O": 69.6, "Te": 7.29, "Zr": 5.47}, "method": "One cell of this glass, which learned potentials quenched from the melt and DFT then relaxed. One cell's values scatter about the glass's. Springs kept the hot anions from pairing. So fast a quench leaves more disorder than a real glass has, and the composition may really crystallise or unmix. VASP then calculated the cells in r²SCAN+rVV10 at one k-point, without spin. A cell counts as relaxed if no force is over 0.15 eV/Å. A learned potential proposes how the ions follow a strain or a field, and directions in which it slides are pinned. That can leave one cell's modulus a fifth too high. The moduli are Voigt's averages, an upper bound. Neighbours are counted within 1.32 times the cation's usual distance to its three nearest anions, and their means are over the cations. The mean bond length averages each kind of bond's median. The formation energy is from the elements' crystals and molecules, whose runs had their own cutoff and k-meshes, with no correction. The electrons' responses are plain r²SCAN's. The spectrum is of independent electrons on a finer mesh, with the empty bands raised by HSE06's shift. Tauc's line is fitted where α is 30,000 to 200,000 per cm, and no gap is given where it ends well below the cells' lowest transitions. The index is at 633 nm, from ε∞ in a finite field, with that spectrum's dispersion.", "check_against_measurements": {"summary": "Against measurements on dense films and bulk glasses of oxides and oxynitrides, this method's mean error, and its root-mean-square error in a change, were: density 1% low and 5% (45 cases); Young's modulus 18% low and 21% (29 cases); index 1% high and 3% (34 cases); dielectric constant κ 3% low and 37% (76 cases); Tauc gap 13% low and 23% (31 cases, and 1 with no value). Over amorphous materials of all sorts, they were 1% high and 2% for 50 bond lengths, and 1% high and 13% for 53 coordination numbers. No formation energy or thermal conductivity was compared.", "properties": {"density": {"bar": "met", "least_change_taken_as_resolved": "12%"}, "Young's modulus": {"bar": "missed, with an error in a change of 21% (23% among films), against a bar of 11% and 64% for predicting no change", "least_change_taken_as_resolved": "26%"}, "refractive index": {"bar": "missed, with an error in a change of 4.1% among films, against a bar of 3.5% and 19% for predicting no change", "least_change_taken_as_resolved": "7%"}, "dielectric constant κ": {"bar": "missed, with an error in a change of 37% (45% among films), against a bar of 15% and 90% for predicting no change", "least_change_taken_as_resolved": "57%"}, "Tauc gap": {"bar": "missed, with an error in a change of 23%, against a bar of 9% and 39% for predicting no change", "least_change_taken_as_resolved": "26%"}, "mean bond length": {"bar": "missed, with an error in a change of 2.7% among films, against a bar of 2% and 22% for predicting no change", "least_change_taken_as_resolved": "4%"}, "mean coordination number": {"bar": "missed, with an error in a change of 13% (15% among films), against a bar of 10% and 69% for predicting no change", "least_change_taken_as_resolved": "17%"}}}, "atoms_in_the_cell": {"Nb": 18, "O": 71, "Te": 7, "Zr": 6}, "density_g_per_cm3": 4.842, "youngs_modulus_gpa": 65.904, "mean_coordination": 5.355, "mean_bond_length_angstrom": 2.006, "formation_energy_ev_per_atom": -2.625, "static_dielectric_constant": 28.411, "refractive_index": 2.192, "tauc_gap_ev": 3.857, "bulk_modulus_gpa": 56.047, "shear_modulus_gpa": 25.27, "electronic_dielectric_constant": 4.545, "hse06_gap_between_levels_at_gamma_ev": 3.706, "failures": [], "structure_from_the_learned_potential": {"cubic_cell_side_angstrom": 11.313, "positions_angstrom": {"Nb": [[1.66, 10.416, 9.361], [9.362, 2.925, 1.343], [6.448, 1.502, 2.046], [1.611, 3.389, 1.132], [9.811, 4.909, 9.537], [3.081, 6.508, 7.565], [4.513, 6.298, 1.102], [2.711, 1.48, 4.631], [4.94, 7.102, 4.677], [6.021, 1.856, 5.488], [3.193, 0.065, 1.274], [3.529, 4.222, 9.628], [4.766, 0.932, 8.501], [11.121, 11.283, 2.783], [8.67, 11.302, 6.603], [7.778, 0.93, 9.943], [7.841, 6.737, 1.005], [11.275, 1.799, 9.226]], "O": [[6.498, 6.14, 4.422], [6.426, 5.646, 1.822], [1.252, 9.623, 7.548], [0.477, 7.338, 3.755], [0.491, 2.18, 10.874], [9.629, 8.752, 9.139], [7.805, 1.624, 6.279], [1.391, 6.922, 7.15], [1.859, 4.457, 10.762], [2.748, 1.904, 0.947], [2.949, 4.476, 7.898], [5.101, 0.796, 1.008], [3.921, 8.205, 7.637], [11.084, 3.8, 1.85], [6.598, 3.526, 5.038], [2.561, 4.491, 2.082], [5.803, 3.171, 2.385], [9.345, 1.612, 9.362], [6.878, 2.54, 9.15], [3.25, 0.477, 3.148], [10.401, 0.839, 7.197], [8.597, 7.952, 4.89], [9.906, 9.933, 2.514], [4.142, 2.506, 4.887], [9.092, 7.286, 2.345], [7.721, 1.832, 0.451], [10.045, 6.732, 6.801], [6.655, 8.35, 2.429], [10.533, 0.462, 4.575], [8.132, 8.544, 0.223], [0.475, 4.76, 4.216], [3.573, 10.813, 8.337], [3.021, 8.43, 4.971], [1.115, 8.533, 9.801], [4.163, 6.755, 3.01], [8.824, 4.829, 1.92], [1.464, 0.907, 8.473], [1.109, 2.013, 3.274], [2.817, 10.668, 10.816], [7.187, 10.77, 2.163], [5.782, 7.432, 0.253], [4.409, 4.796, 0.053], [7.923, 10.979, 8.214], [11.26, 10.936, 9.95], [1.31, 2.449, 5.757], [0.207, 6.416, 1.02], [5.436, 0.126, 6.745], [5.901, 0.206, 9.739], [8.375, 4.885, 8.403], [1.291, 10.855, 1.671], [6.065, 0.929, 3.895], [3.864, 2.347, 9.519], [2.953, 0.019, 5.73], [5.539, 8.75, 5.363], [2.946, 7.207, 0.685], [10.273, 9.695, 6.49], [5.38, 4.878, 8.999], [8.646, 6.057, 10.839], [10.263, 1.276, 1.698], [4.294, 9.756, 1.731], [4.188, 6.029, 5.996], [3.055, 6.348, 9.481], [9.493, 3.664, 10.918], [8.23, 2.577, 2.862], [11.071, 6.332, 9.402], [5.185, 2.521, 7.269], [10.98, 3.615, 8.663], [0.927, 10.026, 4.137], [9.039, 5.23, 4.479], [8.654, 10.851, 10.879], [7.989, 10.472, 5.074]], "Te": [[11.252, 3.021, 4.557], [8.434, 6.39, 5.867], [6.572, 3.94, 7.912], [0.356, 10.991, 6.189], [1.89, 8.524, 3.434], [9.813, 9.364, 10.892], [6.085, 9.549, 1.004]], "Zr": [[4.123, 9.793, 6.444], [1.412, 6.714, 10.774], [10.676, 5.893, 2.735], [7.223, 4.449, 3.296], [11.104, 8.042, 7.883], [8.219, 9.28, 3.451]]}}, "structure_relaxed_by_dft": {"cubic_cell_side_angstrom": 11.337, "positions_angstrom": {"Nb": [[1.76, 10.371, 9.398], [9.36, 2.915, 1.292], [6.47, 1.541, 1.977], [1.585, 3.499, 1.043], [9.824, 4.896, 9.472], [3.086, 6.501, 7.519], [4.542, 6.31, 1.111], [2.653, 1.486, 4.774], [4.951, 7.142, 4.628], [6.015, 1.813, 5.483], [3.135, 0.153, 1.353], [3.644, 4.291, 9.648], [4.585, 0.987, 8.495], [11.077, 0.019, 2.876], [8.726, 0.001, 6.442], [7.89, 0.994, 9.797], [7.833, 6.68, 0.977], [0.108, 1.762, 9.149]], "O": [[6.517, 6.183, 4.402], [6.427, 5.608, 1.847], [1.242, 9.599, 7.522], [0.492, 7.285, 3.761], [0.7, 2.245, 10.746], [9.653, 8.746, 9.217], [7.887, 1.619, 6.093], [1.365, 6.885, 7.185], [1.862, 4.538, 10.725], [2.71, 1.971, 1.046], [3.258, 4.506, 7.837], [5.076, 0.798, 1.007], [3.948, 8.158, 7.622], [11.117, 3.77, 1.788], [6.539, 3.533, 5.053], [2.47, 4.577, 2.085], [5.797, 3.179, 2.386], [9.631, 1.422, 9.663], [7.509, 2.736, 8.97], [3.224, 0.611, 3.241], [10.453, 0.816, 7.264], [8.73, 7.953, 4.835], [9.875, 9.994, 2.481], [4.112, 2.46, 5.142], [9.081, 7.262, 2.339], [7.73, 1.881, 0.405], [10.079, 6.754, 6.791], [6.572, 8.385, 2.459], [10.317, 0.361, 4.678], [8.15, 8.522, 0.28], [0.359, 4.636, 4.191], [3.65, 10.657, 8.393], [2.987, 8.472, 4.943], [1.188, 8.513, 9.782], [4.136, 6.795, 2.978], [8.845, 4.812, 1.924], [1.597, 0.817, 8.356], [0.878, 1.862, 3.547], [2.832, 10.756, 10.913], [7.161, 10.8, 2.13], [5.836, 7.356, 0.23], [4.356, 4.761, 0.127], [7.97, 11.21, 8.143], [0.108, 10.985, 9.943], [1.335, 2.585, 5.905], [0.224, 6.403, 1.016], [5.326, 0.177, 6.699], [5.872, 0.587, 9.675], [8.396, 5.125, 8.33], [1.274, 10.943, 1.788], [6.053, 0.976, 3.862], [3.692, 2.38, 9.518], [2.879, 11.328, 5.816], [5.534, 8.779, 5.364], [2.998, 7.247, 0.621], [10.266, 9.686, 6.579], [5.58, 4.657, 9.298], [8.634, 6.009, 10.848], [10.287, 1.271, 1.667], [4.258, 9.85, 1.874], [4.167, 6.07, 5.912], [3.106, 6.33, 9.457], [9.575, 3.687, 10.911], [8.238, 2.562, 2.846], [11.094, 6.305, 9.43], [5.419, 2.49, 7.453], [10.889, 3.561, 8.568], [0.829, 9.991, 4.171], [9.014, 5.216, 4.552], [8.422, 10.783, 10.807], [7.93, 10.395, 5.065]], "Te": [[11.178, 2.987, 4.823], [8.455, 6.464, 5.88], [6.662, 4.024, 7.909], [0.35, 10.947, 6.285], [1.83, 8.544, 3.431], [9.703, 9.423, 10.951], [5.993, 9.626, 1.077]], "Zr": [[4.107, 9.782, 6.438], [1.446, 6.702, 10.795], [10.696, 5.854, 2.722], [7.229, 4.438, 3.346], [11.111, 8.037, 7.92], [8.23, 9.228, 3.394]]}}, "run_times": ["melt and quench on the learned potential PET-MAD-S 1.6 (with VASP's single points, to correct its pressure), 6 runs (102 atoms): 3,679 to 7,915 s each on 4 vCPUs (AMD EPYC, Intel Xeon).", "r²SCAN+rVV10 relaxation in VASP, 6 runs (102 atoms): 294 to 1,904 s each on 16 vCPUs (AMD EPYC, Intel Xeon).", "r²SCAN response to a field in VASP, 4 runs (102 atoms): 1,929 to 4,924 s each on 16 vCPUs (AMD EPYC, Intel Xeon).", "r²SCAN response to a field in VASP (again, by damped steps, as the Born charges had missed their sum rule), 3 runs (102 atoms): 3,509 to 5,080 s each on 16 vCPUs (AMD EPYC, Intel Xeon).", "r²SCAN+rVV10 force constants in VASP, 4 runs (102 atoms): 624 to 707 s each on 16 vCPUs (AMD EPYC).", "r²SCAN+rVV10 elastic constants in VASP, 6 runs (102 atoms): 880 to 1,718 s each on 16 vCPUs (AMD EPYC, Intel Xeon).", "HSE06 levels in VASP, 4 runs (102 atoms): 225 to 382 s each on 16 vCPUs (AMD EPYC, Intel Xeon).", "r²SCAN optical spectrum in VASP, 4 runs (102 atoms): 577 to 1,021 s each on 16 vCPUs (AMD EPYC, Intel Xeon)."]}